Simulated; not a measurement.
{"formula": "C6H5ClN2O2", "space_group": "P-1", "property": "band gap", "method": {"name": "HSE06, without phonons or spin–orbit coupling, but for the values that name the coupling", "program": "dft", "known_error": ""}, "notes": ["HSE06's band edges were sought on its k-mesh, at points where the ground state's bands lie at or near their edges, and where its own levels pointed to a narrower gap. So a place that symmetry doesn't fix is usually taken from those bands, and is only rough.", "Coordinates of k are in the reciprocal axes of the conventional cell."], "structure": {"cell": {"a": 6.953, "b": 7.076, "c": 7.625, "alpha": 84.73, "beta": 82.07, "gamma": 62.03}, "sites": [["C", "2i", 0.073, 0.1831, 0.2081], ["C", "2i", 0.0908, 0.6995, 0.1298], ["C", "2i", 0.1239, 0.2643, 0.8948], ["C", "2i", 0.1385, 0.7808, 0.8158], ["C", "2i", 0.2008, 0.2057, 0.0624], ["C", "2i", 0.2188, 0.7252, 0.9773], ["H", "2i", 0.1331, 0.1376, 0.3368], ["H", "2i", 0.0959, 0.6137, 0.3923], ["H", "2i", 0.3257, 0.6359, 0.2904], ["H", "2i", 0.3648, 0.1784, 0.0748], ["H", "2i", 0.3816, 0.7004, 0.992], ["O", "2i", 0.2008, 0.3462, 0.6032], ["O", "2i", 0.4548, 0.2434, 0.778], ["N", "2i", 0.1776, 0.6446, 0.2835], ["N", "2i", 0.2661, 0.286, 0.7518], ["Cl", "2i", 0.3067, 0.8051, 0.6351]], "relaxed_in": "r²SCAN+rVV10", "starting_structure": "a measured one from the Crystallography Open Database"}, "values": {"band_gap_eV": 2.77, "gap_type": "direct", "valence_top_at": "near k = (0.21, 0.12, 0.13)", "conduction_bottom_at": "near k = (0.21, 0.12, 0.13)", "least_direct_gap_eV": 2.77, "band_gap_with_spin_orbit_eV": 2.77}, "ground_state": {"method": "r²SCAN+rVV10", "program": "dft", "energy_above_hull_meV_per_atom": 431, "band_gap_eV": 2.05, "magnetic_order": "none"}, "notes_on_the_results": {"notes": ["The conduction bands are as low at a point near k = (0.29, 0.22, 0.17), to within 0.01 eV.", "Spin–orbit coupling doesn't change the gap in r²SCAN on this structure, and so is taken not to change HSE06's.", "The remaining notes are on the crystal's structure and ground state.", "Its volume ends 7% smaller than in the measured structure from which it began. The calculation leaves out thermal and zero-point expansion."]}, "run_times": {"this_property": ["HSE06 single point with band energies (32 atoms, 48 k-points, bands at 7 k-points): 31 s on 32 vCPUs (AMD EPYC).", "r²SCAN single point, 2 runs (32 atoms): 20 s (140 k-points) and 24 s (48 k-points) on 16 vCPUs.", "r²SCAN single point with band energies, 3 runs (32 atoms, 48 k-points): from 6 s (bands at 15 k-points) to 13 s (bands at 141 k-points) on 16 vCPUs (AMD EPYC), summing to 26 s.", "r²SCAN+SOC single point with band energies (32 atoms, 48 k-points, with a search for the band edges over many further k-points): 21 s on 16 vCPUs (AMD EPYC).", "Together these used 41 vCPU-minutes.", "Of these, the runs added for a study of the band edges with spin–orbit coupling (methods run: r²SCAN, r²SCAN+SOC) used 24 vCPU-minutes.", "A calculation may also rest on runs that weren't added for it."]}}